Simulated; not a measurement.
{"material": "amorphous Hf₂Si₂O₅N₂", "defect": "Si in place of O", "method": "These results are calculated by density functional theory, in the hybrid HSE06 unless a key names another functional. The film is modelled by 6 periodic cells, with no surface, which were chosen from 12 for a low energy, a wide gap and few dangling bonds. First the learned potential PET-MAD-S 1.6 quenched them from the melt at about 70 K/ps, with springs to keep hot anions from pairing. r²SCAN then aged each by keeping whichever of over 100 local disturbances lowered it, and r²SCAN+rVV10 relaxed it to zero stress. Plain r²SCAN then relaxed its atoms once more. Each site is a random O atom of a cell. The film only relaxes about the defect, and isn't melted or annealed with it, so an impurity that was there during growth may be bonded otherwise. Our plane-wave PAW DFT code relaxed each charge at fixed volume and spin, first in r²SCAN (500 eV) from distorted starts and from the neighbouring charges' structures, and then in HSE06 (450 eV) from the best of those, at Γ. Spin–orbit coupling and zero-point motion are left out. Charged cells have Kumagai and Oba's correction, and vertical levels that of Gake et al., both in our own code, with the film's dielectric constants from perturbation theory in r²SCAN, at Γ in one to three of its cells.", "known_error": "In our tests, mostly on vacancies, H and main-group guests in oxides and nitrides, a site's thermodynamic level in HSE06 moved by 0.05 eV in VASP at the same structures (root mean square), by 0.2 in a cell four times as large, and by 0.2 with 60% more starts, which moved a mean of six sites by 0.1. Most hardly moved, and a few by 1 eV or more. Those starts moved HSE06's vertical levels by 0.4 eV, and formation energies in both HSE06 and r²SCAN by 0.2, apart from two sites in Si₃N₄. Where we compared them, HSE06's gaps of such cells lay from about 1.5 eV under measured ones (SiO₂ and AlN) to about 1 over (Nb₂O₅), so whether a level near an edge is in a real film's gap isn't settled.", "check_against_measurements": "We found no measured level of an identified defect in an amorphous nitride. In HSE06, eleven vertical levels in amorphous oxides were 0.9 eV from measured absorption, photoemission and detrapping energies (root mean square), which misses our bar of 0.6, though an absorption also has the attraction that these leave out. The error in a change was 1.2 eV, against 2.1 for predicting none. HSE06's thermodynamic levels in two silicate glasses failed against redox potentials in melts: under 80% of pairs were in order, and changes were worse than predicting none. A melt compensates each charge and these cells don't, and the errors follow the defect's charge, by about 1 eV for each unit.", "definitions": "A level is the Fermi level at which two relaxed charges are equal in energy, whatever barrier lies between them. A vertical level keeps the atoms of its first charge, and has no attraction between electron and hole. Each method's edges are its own highest filled and lowest empty levels of the same cell with nothing added. They can be tail states, and they and the film's own traps can lie on the miscoordinated atoms that a fast quench leaves. U is the level at which a charge gains an electron less that at which it loses one. It is given only at sites where every carrier is on or beside the defect, so its mean needn't be the difference of the mean levels. A carrier counts as spread if under about half of it lies in a sphere of 15 atoms' volume. So small a cell can't hold a shallow, hydrogen-like state. A state with no unpaired electron is spin-restricted. Each method has its own state of each charge, which is the lowest that it found, except that one with a spread carrier has to be 0.7 eV lower to count, and one with a carrier trapped elsewhere 0.5 eV. Charges that weren't tried can be lower, as the film itself can trap further carriers. A bond is any contact within 0.45 Å of the covalent radii's sum that no third atom bridges at over 80°. Formation energies have the Fermi level at the method's own valence edge, and exchange atoms with Si and O₂ molecules. They leave out what the glass itself gained, where undoing the defect shows a gain. An atom's spin or share is that in its Voronoi cell.", "charges_tried": ["+2", "+1", "0", "−1", "−2"], "site": "2 of 6", "place_angstrom": [10.55, 3.53, 2.95], "bonds_of_the_O_that_was_there_in_r2scan": "Hf at 1.97, Hf at 2.14, Hf at 2.20, Hf at 2.30 Å", "the_host_cells_atoms_by_number_of_bonds_in_r2scan": {"Hf": {"5": 5, "6": 8, "7": 7}, "N": {"3": 13, "4": 7}, "O": {"2": 19, "3": 27, "4": 4}, "Si": {"4": 20}}, "structure_before_relaxing_made_from_the_r2scan_host": {"lattice_angstrom": [[11.455, 0.449, -0.121], [0.453, 11.034, -0.232], [-0.119, -0.224, 11.105]], "positions_angstrom": {"Hf1": [3.42, 9.98, 8.93], "Hf2": [8.61, 2.33, 2.65], "Hf3": [7.91, 3.06, 6.14], "Hf4": [0.25, 1.92, 4.17], "Hf5": [-0.2, 7.0, 1.95], "Hf6": [10.84, 3.93, 0.81], "Hf7": [9.55, 0.52, 7.88], "Hf8": [0.76, 9.98, 2.59], "Hf9": [3.11, 8.39, 0.63], "Hf10": [9.37, 10.28, 3.95], "Hf11": [5.69, 11.09, 10.83], "Hf12": [2.98, 0.39, 5.94], "Hf13": [1.41, 6.32, 4.52], "Hf14": [5.5, 1.24, 3.21], "Hf15": [6.29, 0.53, 7.94], "Hf16": [3.27, 5.1, 10.76], "Hf17": [2.29, 0.94, 0.86], "Hf18": [9.76, 4.88, 4.41], "Hf19": [0.36, 7.86, 10.0], "Hf20": [6.05, 4.34, 3.21], "N21": [8.46, 10.96, 8.68], "N22": [3.08, 7.4, 5.21], "N23": [2.16, 9.98, 4.39], "N24": [2.19, 0.65, 9.81], "N25": [6.29, 5.25, 1.44], "N26": [8.78, 5.88, 8.66], "N27": [7.44, 10.06, -0.13], "N28": [10.71, 1.06, 9.57], "N29": [4.09, 0.1, 4.29], "N30": [2.78, 10.25, 1.85], "N31": [2.93, 9.82, 6.92], "N32": [2.13, 4.4, 4.07], "N33": [8.01, 3.86, 4.06], "N34": [10.63, 3.36, 5.56], "N35": [4.58, 7.02, 0.16], "N36": [9.26, 3.08, 7.87], "N37": [-0.98, 0.41, 3.71], "N38": [7.49, 3.8, 10.07], "N39": [7.73, 6.61, -0.03], "N40": [6.3, 3.1, 7.65], "O41": [0.54, 2.04, 8.01], "O42": [11.2, 4.92, 7.79], "O43": [0.82, 2.33, 11.0], "O44": [6.53, 8.11, 1.75], "O45": [3.91, 3.89, 6.26], "O46": [6.66, 2.59, 2.12], "O47": [4.42, 1.39, 6.95], "O48": [11.1, 9.52, 8.19], "O49": [9.49, 1.88, 0.83], "O50": [5.96, 2.63, 5.14], "O51": [1.79, 2.24, 2.57], "O52": [4.78, 4.09, 9.86], "O53": [4.21, 9.72, 10.9], "O54": [8.69, 5.34, 6.08], "O55": [2.98, 4.32, 1.33], "O56": [10.85, 6.48, 3.82], "O57": [11.58, 5.56, 1.39], "O58": [7.63, 0.85, 3.7], "O59": [8.05, 1.13, 6.52], "O60": [0.82, 8.05, 5.99], "O61": [8.17, 8.98, 4.8], "O62": [8.71, 8.35, 9.28], "O63": [10.08, 4.25, 10.18], "O64": [1.64, 4.99, 6.46], "O65": [6.53, 10.06, 6.5], "O66": [4.14, 8.42, 3.0], "O67": [2.09, 8.86, 9.95], "O68": [10.26, 7.17, 10.86], "O69": [8.84, 4.33, 1.4], "O70": [5.84, 1.65, 9.82], "O71": [10.96, 9.1, 3.27], "O72": [1.96, 2.2, 5.59], "O73": [1.64, 7.04, 2.75], "O74": [5.02, 5.92, 3.86], "O75": [0.81, 6.73, 8.41], "O76": [0.7, 11.24, 0.86], "O77": [10.0, 7.54, 6.67], "O78": [10.16, 10.33, -0.39], "O79": [4.31, 3.11, 3.25], "O80": [2.22, 4.58, 9.08], "O81": [7.4, 7.52, 6.89], "O82": [6.23, 10.66, 1.88], "O83": [4.2, 1.37, 1.28], "O84": [5.68, 8.14, 5.05], "O85": [5.38, 10.52, 8.83], "O86": [10.32, 10.22, 5.98], "O87": [8.74, 9.53, 2.18], "O88": [1.95, 6.81, -0.15], "O89": [0.68, 8.61, 1.0], "Si90": [4.51, 7.39, 4.28], "Si91": [2.3, 8.82, 5.71], "Si92": [6.16, 6.86, 0.78], "Si93": [6.97, 8.68, 5.82], "Si94": [10.39, 0.79, 0.0], "Si95": [8.6, 9.83, 9.92], "Si96": [8.82, 6.91, 10.03], "Si97": [7.32, 9.5, 1.47], "Si98": [8.88, 4.2, 9.13], "Si99": [0.72, 1.46, 9.56], "Si100": [10.81, 3.46, 7.26], "Si101": [5.08, 2.83, 6.51], "Si102": [8.71, 6.62, 7.13], "Si103": [3.57, 9.97, 3.29], "Si104": [2.44, 3.81, 5.62], "Si105": [7.65, 4.93, 0.45], "Si106": [1.17, 5.21, 8.08], "Si107": [10.91, 8.87, 6.72], "Si108": [6.04, 3.24, 9.4], "Si109": [2.82, 3.57, 2.73], "Si110": [10.55, 3.53, 2.95]}}, "gap_in_hse06_ev": 4.17, "gap_in_r2scan_ev": 3.25, "levels": [{"charges": "+2/+1", "above_valence_edge_in_hse06_ev": 2.65, "below_conduction_edge_in_hse06_ev": 1.53, "above_valence_edge_in_r2scan_ev": 2.0, "notes_on_hse06": ["Here the spin changes on the atoms beside the Si, and hardly on the Si itself."]}, {"charges": "+1/0", "above_valence_edge_in_hse06_ev": 2.82, "below_conduction_edge_in_hse06_ev": 1.36, "above_valence_edge_in_r2scan_ev": 2.24, "notes_on_hse06": ["Here the spin changes on the atoms beside the Si, and hardly on the Si itself."]}, {"charges": "0/−1", "above_valence_edge_in_hse06_ev": 3.48, "below_conduction_edge_in_hse06_ev": 0.69, "above_valence_edge_in_r2scan_ev": 2.81, "notes_on_hse06": ["Here the spin changes on the atoms beside the Si, and hardly on the Si itself."]}, {"charges": "−1/−2", "above_valence_edge_in_hse06_ev": 3.68, "below_conduction_edge_in_hse06_ev": 0.5, "above_valence_edge_in_r2scan_ev": 2.87, "notes_on_hse06": ["Here the spin changes on the atoms beside the Si, and hardly on the Si itself."]}], "vertical_levels": [{"from_charge": "+2", "to_charge": "+1", "above_valence_edge_in_hse06_ev": 3.6, "below_conduction_edge_in_hse06_ev": 0.57}, {"from_charge": "+1", "to_charge": "+2", "above_valence_edge_in_hse06_ev": 1.58, "below_conduction_edge_in_hse06_ev": 2.59}, {"from_charge": "+1", "to_charge": "0", "above_valence_edge_in_hse06_ev": 3.64, "below_conduction_edge_in_hse06_ev": 0.54}, {"from_charge": "0", "to_charge": "+1", "above_valence_edge_in_hse06_ev": 1.97, "below_conduction_edge_in_hse06_ev": 2.2}, {"from_charge": "0", "to_charge": "−1", "above_valence_edge_in_hse06_ev": 4.12, "below_conduction_edge_in_hse06_ev": 0.05}, {"from_charge": "−1", "to_charge": "0", "above_valence_edge_in_hse06_ev": 2.82, "below_conduction_edge_in_hse06_ev": 1.35}, {"from_charge": "−1", "to_charge": "−2", "above_valence_edge_in_hse06_ev": 4.6, "below_conduction_edge_in_hse06_ev": -0.42, "notes_on_hse06": ["Here it lies within the conduction band."]}, {"from_charge": "−2", "to_charge": "−1", "above_valence_edge_in_hse06_ev": 2.54, "below_conduction_edge_in_hse06_ev": 1.64}], "u_by_charge_in_hse06_ev": {"+1": 0.17, "0": 0.67, "−1": 0.19}, "states_in_hse06": [{"charge": "+2", "unpaired_electrons": 0, "carriers": "on or beside the defect", "lowest_of_the_charges_tried_at_fermi_levels": "below 2.65 eV", "formation_energy_in_r2scan_ev": 3.88, "correction_included_in_hse06_ev": 0.51, "bonds_of_the_added_Si": "O at 1.71, O at 1.73, Hf at 2.67, Hf at 3.12 Å", "new_bonds_between_anions": ["O57–Si110 at 1.73 Å", "O73–Si110 at 1.71 Å"], "unpaired_electrons_tried_in_either_method": [0, 2], "starts": {"HSE06": 1, "r²SCAN": 14}, "largest_force_ev_per_angstrom": 0.019, "relaxed_positions_of_atoms_that_moved_over_0.15_angstrom": {"Hf4": [0.26, 2.4, 4.15], "Hf5": [-1.04, 7.65, 2.06], "Hf6": [10.68, 3.43, 0.39], "Hf8": [0.74, 10.23, 2.66], "Hf9": [3.29, 8.42, 0.66], "Hf10": [9.37, 10.56, 4.37], "Hf13": [1.34, 6.23, 4.64], "Hf15": [6.16, 0.49, 8.02], "Hf18": [9.57, 5.23, 4.48], "Hf19": [0.44, 7.79, 10.15], "N28": [10.66, 1.26, 9.67], "N34": [10.48, 3.51, 5.52], "N37": [-0.92, 0.86, 3.58], "N40": [6.35, 2.89, 7.66], "O41": [0.43, 1.9, 7.89], "O43": [0.97, 2.44, 10.83], "O48": [11.23, 9.56, 8.35], "O49": [9.39, 1.71, 0.8], "O50": [6.02, 2.46, 5.15], "O54": [8.43, 5.47, 6.12], "O56": [10.98, 6.41, 5.06], "O57": [9.75, 6.21, 2.62], "O59": [8.53, 1.12, 6.14], "O64": [1.81, 5.02, 6.52], "O65": [6.53, 10.2, 6.38], "O69": [8.87, 4.07, 1.32], "O71": [10.9, 9.41, 3.49], "O73": [0.67, 6.25, 2.68], "O77": [9.86, 7.73, 6.89], "O81": [7.28, 7.66, 6.88], "O84": [5.66, 8.23, 4.91], "O86": [10.47, 10.24, 6.14], "O87": [8.82, 9.33, 2.11], "O88": [2.04, 6.88, 0.0], "O89": [0.49, 8.67, 1.26], "Si102": [8.58, 6.75, 7.17], "Si107": [10.99, 8.85, 6.91], "Si110": [11.18, 5.32, 2.21]}}, {"charge": "+1", "unpaired_electrons": 1, "carriers": "on or beside the defect", "lowest_of_the_charges_tried_at_fermi_levels": "above 2.65 eV and below 2.82 eV", "formation_energy_in_r2scan_ev": 5.87, "correction_included_in_hse06_ev": 0.14, "bonds_of_the_added_Si": "O at 1.74, O at 1.74, Hf at 2.70, Hf at 2.91 Å", "new_bonds_between_anions": ["O57–Si110 at 1.74 Å", "O73–Si110 at 1.73 Å"], "atoms_with_most_spin": [{"atom": "Hf4", "spin": 0.25, "from_the_added_atom_angstrom": 2.9, "bonds": "N at 2.07, N at 2.09, O at 2.24, O at 2.39, N at 2.79, Si at 2.91 Å"}, {"atom": "Hf2", "spin": 0.16, "from_the_added_atom_angstrom": 4.0, "bonds": "O at 2.05, O at 2.07, O at 2.11, N at 2.15, O at 2.22, N at 2.41 Å"}, {"atom": "Hf6", "spin": 0.15, "from_the_added_atom_angstrom": 2.7, "bonds": "O at 1.89, O at 2.07, O at 2.12, O at 2.20, N at 2.67, Si at 2.70 Å"}], "unpaired_electrons_tried_in_either_method": [1, 3], "starts": {"HSE06": 1, "r²SCAN": 17}, "largest_force_ev_per_angstrom": 0.033, "relaxed_positions_of_atoms_that_moved_over_0.15_angstrom": {"Hf4": [0.15, 2.42, 4.02], "Hf5": [-1.03, 7.61, 2.07], "Hf6": [10.64, 3.4, 0.45], "Hf7": [9.61, 0.66, 7.91], "Hf8": [0.72, 10.19, 2.69], "Hf9": [3.27, 8.41, 0.66], "Hf10": [9.44, 10.65, 4.37], "Hf13": [1.32, 6.23, 4.66], "Hf15": [6.15, 0.48, 8.01], "Hf18": [9.6, 5.21, 4.47], "Hf19": [0.43, 7.78, 10.16], "N28": [10.64, 1.26, 9.71], "N34": [10.48, 3.49, 5.51], "N37": [-0.99, 0.7, 3.7], "N40": [6.34, 2.88, 7.65], "O41": [0.4, 1.86, 7.91], "O42": [11.31, 4.82, 7.84], "O43": [0.94, 2.44, 10.86], "O48": [11.25, 9.53, 8.38], "O49": [9.34, 1.67, 0.81], "O50": [6.02, 2.45, 5.16], "O54": [8.46, 5.44, 6.15], "O56": [10.96, 6.45, 5.09], "O57": [9.75, 6.18, 2.61], "O59": [8.52, 1.15, 6.16], "O60": [0.88, 8.04, 6.13], "O61": [8.23, 9.13, 4.78], "O64": [1.79, 5.0, 6.53], "O65": [6.54, 10.18, 6.39], "O69": [8.81, 4.06, 1.3], "O71": [10.89, 9.34, 3.5], "O73": [0.67, 6.26, 2.71], "O77": [9.86, 7.75, 6.92], "O81": [7.3, 7.65, 6.83], "O84": [5.69, 8.24, 4.89], "O86": [10.49, 10.27, 6.18], "O87": [8.82, 9.28, 2.06], "O88": [2.04, 6.86, 0.0], "O89": [0.49, 8.66, 1.24], "Si102": [8.6, 6.74, 7.16], "Si107": [11.0, 8.87, 6.92], "Si110": [11.21, 5.27, 2.3]}}, {"charge": "0", "unpaired_electrons": 0, "carriers": "on or beside the defect", "lowest_of_the_charges_tried_at_fermi_levels": "above 2.82 eV and below 3.48 eV", "formation_energy_in_r2scan_ev": 8.11, "bonds_of_the_added_Si": "O at 1.75, O at 1.76, Hf at 2.72, Hf at 2.73 Å", "new_bonds_between_anions": ["O57–Si110 at 1.75 Å", "O73–Si110 at 1.76 Å"], "shortest_new_or_shortened_unbridged_contacts_between_the_films_cations": ["Hf4–Hf6 at 3.45 Å"], "other_minima": [{"uncorrected_energy_over_this_in_hse06_ev": 0.4, "unpaired_electrons": 0}], "unpaired_electrons_tried_in_either_method": [0, 2], "starts": {"HSE06": 2, "r²SCAN": 23}, "largest_force_ev_per_angstrom": 0.034, "relaxed_positions_of_atoms_that_moved_over_0.15_angstrom": {"Hf4": [0.11, 2.5, 3.89], "Hf5": [-1.02, 7.59, 2.07], "Hf6": [10.6, 3.38, 0.48], "Hf7": [9.6, 0.71, 7.91], "Hf8": [0.71, 10.18, 2.71], "Hf9": [3.27, 8.41, 0.66], "Hf10": [9.47, 10.69, 4.37], "Hf13": [1.28, 6.2, 4.67], "Hf15": [6.16, 0.47, 8.01], "Hf18": [9.62, 5.18, 4.42], "Hf19": [0.43, 7.77, 10.16], "N28": [10.61, 1.26, 9.73], "N34": [10.52, 3.49, 5.48], "N37": [-1.01, 0.65, 3.71], "N40": [6.34, 2.88, 7.65], "O41": [0.36, 1.81, 7.9], "O42": [11.33, 4.78, 7.86], "O43": [0.92, 2.43, 10.86], "O48": [11.27, 9.51, 8.4], "O49": [9.3, 1.64, 0.82], "O50": [6.02, 2.42, 5.17], "O54": [8.5, 5.41, 6.16], "O56": [10.91, 6.51, 5.09], "O57": [9.77, 6.16, 2.56], "O59": [8.52, 1.18, 6.16], "O60": [0.87, 8.04, 6.14], "O61": [8.23, 9.14, 4.76], "O62": [8.56, 8.34, 9.29], "O64": [1.8, 4.99, 6.55], "O66": [4.03, 8.4, 2.9], "O69": [8.76, 4.04, 1.27], "O71": [10.89, 9.32, 3.5], "O73": [0.69, 6.29, 2.71], "O77": [9.86, 7.77, 6.94], "O81": [7.31, 7.61, 6.79], "O84": [5.68, 8.23, 4.88], "O86": [10.5, 10.29, 6.21], "O87": [8.83, 9.25, 2.02], "O88": [2.04, 6.85, 0.02], "O89": [0.49, 8.66, 1.23], "Si93": [6.97, 8.77, 5.69], "Si107": [11.0, 8.88, 6.93], "Si110": [11.25, 5.25, 2.35]}}, {"charge": "−1", "unpaired_electrons": 1, "carriers": "on or beside the defect", "lowest_of_the_charges_tried_at_fermi_levels": "above 3.48 eV and below 3.68 eV", "formation_energy_in_r2scan_ev": 10.92, "correction_included_in_hse06_ev": 0.12, "bonds_of_the_added_Si": "O at 1.77, O at 1.78, Hf at 2.63, Hf at 2.71 Å", "new_bonds_between_anions": ["O57–Si110 at 1.78 Å", "O73–Si110 at 1.77 Å"], "shortest_new_or_shortened_unbridged_contacts_between_the_films_cations": ["Hf4–Hf6 at 3.35 Å"], "atoms_with_most_spin": [{"atom": "Hf4", "spin": 0.31, "from_the_added_atom_angstrom": 2.7, "bonds": "N at 2.12, N at 2.18, O at 2.29, Si at 2.71, O at 2.72, N at 2.79, Hf at 3.35 Å"}, {"atom": "Hf6", "spin": 0.18, "from_the_added_atom_angstrom": 2.6, "bonds": "O at 1.93, O at 2.08, O at 2.14, O at 2.23, Si at 2.63, N at 2.79, Hf at 3.35 Å"}], "other_minima": [{"uncorrected_energy_over_this_in_hse06_ev": 0.41, "unpaired_electrons": 1}], "unpaired_electrons_tried_in_either_method": [1], "starts": {"HSE06": 2, "r²SCAN": 21}, "largest_force_ev_per_angstrom": 0.034, "relaxed_positions_of_atoms_that_moved_over_0.15_angstrom": {"Hf3": [8.02, 3.13, 6.04], "Hf4": [0.07, 2.53, 3.86], "Hf5": [-1.01, 7.61, 2.07], "Hf6": [10.66, 3.43, 0.54], "Hf7": [9.6, 0.72, 7.91], "Hf8": [0.71, 10.19, 2.7], "Hf9": [3.27, 8.42, 0.66], "Hf10": [9.47, 10.72, 4.37], "Hf13": [1.27, 6.17, 4.66], "Hf18": [9.62, 5.15, 4.4], "Hf19": [0.44, 7.77, 10.16], "N28": [10.64, 1.21, 9.7], "N34": [10.46, 3.46, 5.52], "N37": [-1.02, 0.65, 3.69], "N40": [6.35, 2.87, 7.65], "O41": [0.39, 1.83, 7.91], "O42": [11.33, 4.78, 7.86], "O43": [0.93, 2.43, 10.86], "O45": [4.08, 3.85, 6.23], "O48": [11.27, 9.47, 8.4], "O49": [9.31, 1.68, 0.8], "O50": [6.03, 2.38, 5.17], "O54": [8.48, 5.4, 6.17], "O55": [3.07, 4.39, 1.44], "O56": [10.93, 6.45, 5.14], "O57": [9.75, 6.21, 2.6], "O59": [8.51, 1.17, 6.16], "O60": [0.87, 8.05, 6.14], "O61": [8.22, 9.17, 4.76], "O63": [10.01, 4.39, 10.21], "O64": [1.83, 4.98, 6.57], "O66": [4.03, 8.41, 2.9], "O69": [8.75, 4.06, 1.28], "O71": [10.89, 9.34, 3.5], "O72": [2.01, 2.24, 5.75], "O73": [0.69, 6.32, 2.71], "O75": [0.8, 6.65, 8.54], "O77": [9.85, 7.77, 6.92], "O81": [7.31, 7.61, 6.79], "O84": [5.68, 8.23, 4.88], "O86": [10.51, 10.3, 6.21], "O87": [8.83, 9.26, 2.03], "O88": [2.06, 6.85, 0.02], "O89": [0.51, 8.67, 1.23], "Si93": [6.97, 8.77, 5.69], "Si101": [5.13, 2.68, 6.5], "Si107": [10.99, 8.88, 6.93], "Si110": [11.23, 5.27, 2.33]}}, {"charge": "−2", "unpaired_electrons": 0, "lowest_of_the_charges_tried_at_fermi_levels": "above 3.68 eV", "formation_energy_in_r2scan_ev": 13.79, "correction_included_in_hse06_ev": 0.46, "bonds_of_the_added_Si": "Hf at 2.43, Hf at 2.50, Hf at 2.57, Hf at 2.97 Å", "other_minima": [{"uncorrected_energy_over_this_in_hse06_ev": 0.27, "unpaired_electrons": 0}], "unpaired_electrons_tried_in_either_method": [0], "starts": {"HSE06": 2, "r²SCAN": 14}, "largest_force_ev_per_angstrom": 0.035, "relaxed_positions_of_atoms_that_moved_over_0.15_angstrom": {"Hf3": [8.07, 3.13, 6.06], "Hf4": [0.17, 2.01, 4.29], "Hf5": [-0.91, 7.35, 2.1], "Hf6": [10.47, 3.28, 0.29], "Hf10": [9.4, 10.43, 4.07], "Hf13": [1.28, 6.2, 4.59], "Hf18": [9.52, 5.38, 4.24], "Hf19": [0.41, 7.79, 10.13], "N28": [10.6, 1.2, 9.75], "N32": [2.31, 4.44, 4.15], "N34": [10.33, 3.08, 5.63], "O41": [0.4, 1.74, 7.96], "O42": [11.34, 4.7, 7.81], "O43": [0.87, 2.4, 10.86], "O45": [4.08, 3.9, 6.26], "O49": [9.26, 1.55, 0.8], "O51": [2.03, 2.11, 2.69], "O53": [4.33, 9.6, 10.83], "O54": [8.48, 5.37, 6.13], "O56": [11.05, 6.1, 5.2], "O57": [9.18, 6.79, 2.96], "O63": [9.97, 4.49, 10.19], "O64": [1.88, 5.01, 6.63], "O69": [8.68, 3.99, 1.21], "O71": [10.95, 9.21, 3.45], "O73": [0.77, 6.6, 2.79], "O75": [0.7, 6.62, 8.54], "O77": [9.83, 7.74, 6.78], "O78": [10.21, 10.14, -0.47], "O81": [7.27, 7.58, 6.82], "O84": [5.6, 8.24, 4.95], "O89": [0.56, 8.66, 1.11], "Si94": [10.33, 0.59, 0.05], "Si104": [2.57, 3.86, 5.69], "Si110": [11.04, 4.17, 2.55]}}]}